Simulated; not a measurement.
{"formula": "Cu2SiSe2S", "space_group": "Cmc2_1", "property": "Seebeck coefficient against doping and temperature", "of": {"carriers": "holes"}, "method": {"name": "Boltzmann equation at a constant relaxation time, on r²SCAN's bands with spin–orbit coupling", "program": "The DFT code and BoltzTraP2 26.3.1"}, "notes": ["BoltzTraP2 interpolated the bands from 204 k-points that symmetry leaves distinct, and misses further points near the edges by about 1 meV.", "Each mass is that of one parabolic band with as many holes and the same conductivity or Seebeck coefficient. Those are of the holes alone, and count the undoped crystal's own among them.", "The values without an axis are for grains of all orientations side by side.", "While one sign of carrier conducts, the coefficient depends on how the relaxation time changes with energy, and not on its length. The second set of values has scattering in proportion to the density of states, which in doped crystals missed measurements by more, nearly always falling short, and sometimes had the wrong sign.", "Doping only moves the Fermi level in the static crystal's bands, which is crude at 10²¹ per cm³. Phonon drag and polarons are left out, and whether the crystal can be so doped or so heated isn't calculated.", "The remaining notes are on the crystal's structure and ground state.", "r²SCAN puts Cu's and Ag's filled d levels too high, so such a compound's gap is typically 0.6 to 1.1 eV too narrow, and can close."], "caution": "Some of these results are doubtful; see the notes after them.", "structure": {"cell": {"a": 11.426, "b": 6.575, "c": 6.225}, "sites": [["Cu", "8b", 0.1508, 0.1731, 0], ["Si", "4a", 0, 0.3394, 0.4855], ["Se", "8b", 0.1636, 0.1768, 0.3826], ["S", "4a", 0, 0.3485, 0.8521]], "relaxed_in": "r²SCAN", "starting_structure": "a calculated one, made by putting other elements into a structure from the Materials Project or the Crystallography Open Database and relaxing it with the learned potential PET-OMat"}, "values": {"net_doping_per_cm3": [1e+18, 1e+19, 1e+20, 1e+21], "seebeck_coefficient_microvolt_per_K": {"300 K": [517, 321, 145, 51], "600 K": [622, 425, 236, 104], "900 K": [631, 498, 306, 148]}, "seebeck_coefficient_with_scattering_by_density_of_states_microvolt_per_K": {"300 K": [443, 251, 91, -14], "600 K": [545, 348, 161, 14], "900 K": [488, 408, 216, 50]}, "seebeck_coefficient_by_axis_microvolt_per_K": {"a": {"300 K": [517, 322, 145, 28], "600 K": [611, 413, 222, 75], "900 K": [634, 477, 284, 123]}, "b": {"300 K": [508, 312, 136, 66], "600 K": [620, 423, 237, 116], "900 K": [636, 502, 311, 154]}, "c": {"300 K": [527, 332, 157, 68], "600 K": [646, 449, 261, 128], "900 K": [623, 528, 336, 172]}}, "conductivity_over_relaxation_time_1e18_per_ohm_m_s": {"300 K": [0.036, 0.36, 3.3, 22], "600 K": [0.029, 0.29, 2.8, 20], "900 K": [0.025, 0.23, 2.2, 18]}, "conductivity_over_relaxation_time_by_axis_1e18_per_ohm_m_s": {"a": {"300 K": [0.053, 0.53, 5.0, 27], "600 K": [0.042, 0.42, 4.0, 24], "900 K": [0.032, 0.31, 2.9, 20]}, "b": {"300 K": [0.031, 0.3, 2.7, 18], "600 K": [0.024, 0.24, 2.2, 17], "900 K": [0.02, 0.19, 1.8, 15]}, "c": {"300 K": [0.024, 0.24, 2.3, 20], "600 K": [0.022, 0.22, 2.2, 20], "900 K": [0.022, 0.2, 2.0, 18]}}, "undoped_seebeck_coefficient_microvolt_per_K": {"600 K": -290, "900 K": -163}, "undoped_seebeck_coefficient_with_scattering_by_density_of_states_microvolt_per_K": {"600 K": -667, "900 K": -354}, "undoped_seebeck_coefficient_by_axis_microvolt_per_K": {"a": {"600 K": 13, "900 K": 29}, "b": {"600 K": -283, "900 K": -152}, "c": {"600 K": -579, "900 K": -337}}, "undoped_conductivity_over_relaxation_time_1e18_per_ohm_m_s": {"600 K": 0.00013, "900 K": 0.0097}, "undoped_conductivity_over_relaxation_time_by_axis_1e18_per_ohm_m_s": {"a": {"600 K": 0.00014, "900 K": 0.0099}, "b": {"600 K": 0.00011, "900 K": 0.0078}, "c": {"600 K": 0.00015, "900 K": 0.011}}, "undoped_carriers_of_each_sign_per_cm3": {"600 K": 1700000000000000.0, "900 K": 1.7e+17}, "fermi_level_below_the_valence_band_top_eV": {"300 K": [-0.09, -0.02, 0.06, 0.23], "600 K": [-0.24, -0.12, 0.01, 0.2], "900 K": [-0.43, -0.25, -0.06, 0.16]}, "conductivity_mass_in_electron_masses": {"300 K": [0.78, 0.79, 0.84, 1.3], "600 K": [0.96, 0.96, 1.0, 1.4], "900 K": [1.2, 1.2, 1.3, 1.6]}, "seebeck_mass_in_electron_masses": {"300 K": [1.2, 1.2, 1.3, 1.7], "600 K": [1.4, 1.4, 1.4, 1.9], "900 K": [1.6, 1.6, 1.7, 2.0]}, "highest_power_factor_over_relaxation_time_1e10_W_per_m_K2_s": {"300 K": 7.1, "600 K": 22, "900 K": 39}, "doping_at_that_power_factor_per_cm3": {"300 K": 1e+20, "600 K": 1e+21, "900 K": 1e+21}, "seebeck_coefficient_at_that_power_factor_microvolt_per_K": {"300 K": 136, "600 K": 104, "900 K": 148}, "gap_of_these_bands_eV": 1.1}, "ground_state": {"method": "r²SCAN", "program": "dft", "energy_above_hull_meV_per_atom": 32, "magnetic_order": "none"}, "notes_on_the_results": {"notes": ["The undoped crystal's own electrons and holes change the coefficient by 10 μV/K or more up to 10¹⁸ per cm³ at 900 K, and the second set's often at heavier doping and lower temperature too. Those values hang on the gap, and on giving electrons and holes the same relaxation time. r²SCAN usually makes a gap too narrow. HSE06 gives these bands a gap of 1.87 eV.", "The bands have a gap of 1.10 eV, against a gap of 1.11 eV without spin–orbit coupling.", "Within 0.3 eV of their top, the valence bands have maxima at a point near k = (0.99, 0.26, 0) (2 valleys), at Γ (one valley, 0.19 eV lower), at Γ (one valley, 0.22 eV lower) and at Γ (one valley, 0.28 eV lower). Here k is in the reciprocal axes of the conventional cell. Valleys with a barrier of under 15 meV between them count as one.", "The undoped values hang on the gap, and the coefficient above all on the assumption that electrons and holes have the same relaxation time. At 600 K they hold only for a perfect crystal, since a real one's defects can outnumber so few carriers. At 600 K the coefficient can be tens of μV/K off, since the sums count no state over 18 kT from the Fermi level. At 300 K the gap is too wide for the sums to give them.", "The highest power factor is sought among the dopings of 10¹⁷ to 10²¹ per cm³ that give the coefficient the carriers' own sign, and leave the Fermi level within 0.5 eV of the gap. At 600 and 900 K it is still rising at one of those limits.", "The remaining notes are on the crystal's structure and ground state.", "Another structure of this formula, one from our own calculations in space group Cc, lies 22 meV per atom below the crystal."], "on_the_method": {"known_error": "In our only tests with gaps over 1 eV in r²SCAN, on three oxides and TiCoSb, whose gaps reach 2.2 eV, it fell short of all 14 measured coefficients, typically by a third."}}, "run_times": {"this_property": ["r²SCAN+SOC single point with band energies, 4 runs (12 atoms, 48 k-points): from 30 s (bands at 23 k-points) to 68 s (bands at 115 k-points) on 16 vCPUs (AMD EPYC), summing to 3.0 min.", "BoltzTraP2, band interpolation and Boltzmann transport (12 atoms, 18 bands, 204 irreducible k-points): 25 s on 4 vCPUs (AMD EPYC).", "BoltzTraP2, band interpolation and search for valleys (12 atoms, 18 bands, 204 irreducible k-points): 19 s on 4 vCPUs (AMD EPYC).", "Together these used 51 vCPU-minutes."]}}